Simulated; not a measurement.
{"formula": "Pt3Sn2Sb", "space_group": "Cmcm", "property": "Mössbauer parameters", "of": {"nucleus": "121Sb"}, "method": {"name": "r²SCAN", "program": "dft", "known_error": "In our tests its isomer shifts missed 16 measured ones by 0.5 mm/s on average, and its quadrupole couplings missed 83 measured ones of various elements, three of them Sb's, by 10% in the median."}, "notes": ["The parameters are for atoms at rest. Velocities are for the γ ray of 37.13 keV. The coupling is eQVzz, for the ground level's tabulated quadrupole moment Q of −543 mb (Stone, IAEA, INDC(NDS)-0833, 2021).", "The isomer shift is against InSb, from the density at the nucleus by a straight line that is fitted to the measured shifts of 16 sites. In our tests that line put InSb itself at +0.47 mm/s, and not at zero. How well it ranks similar crystals hasn't been tested.", "Spin–orbit coupling is left out, which can move the gradients at and beside Pt, Sn and Sb. In our tests it moved some heavy elements' by next to nothing, and Bi's in Bi₂Se₃ by over half."], "structure": {"cell": {"a": 12.417, "b": 7.212, "c": 5.478}, "sites": [["Pt", "4a", 0, 0, 0], ["Pt", "8e", 0.3343, 0, 0], ["Sn", "8g", 0.1686, 0.166, 0.25], ["Sb", "4c", 0, 0.672, 0.25]], "relaxed_in": "r²SCAN", "starting_structure": "a calculated one from the Alexandria database"}, "values": {"sites": {"Sb": {"isomer_shift_mm_per_s": 0.2, "quadrupole_coupling_mm_per_s": null}}}, "ground_state": {"method": "r²SCAN", "program": "dft", "energy_above_hull_meV_per_atom": 1, "magnetic_order": "none"}, "notes_on_the_results": {"notes": ["At Sb the calculation gives a quadrupole coupling eQVzz of −0.30 mm/s, from Vzz = +0.68 along c and η = 0.71 (a coarser mesh of k-points changes it by 0.31 mm/s), with Vzz in 10²¹ V/m². The mesh changes the quadrupole coupling by more than its size, so it isn't given as a value.", "By Löwdin's projections, Sb's valence shell holds 1.70 s and 3.25 p electrons, of which the p orbital along the axis of Vzz holds 1.08 electrons, and the two across it 1.08 each on average. These counts move charge from anions to cations, so they compare only between sites with like neighbours, and to about 0.03 electron. In our tests an imbalance of under 0.2 electron followed the gradient poorly. In a few test crystals an s electron was worth about −19 mm/s of shift, and a p electron +1."]}, "run_times": {"this_property": ["r²SCAN single point with electric field gradients, 2 runs (12 atoms): 10 s (360 k-points) and 17 s (864 k-points) on 16 vCPUs (AMD EPYC).", "r²SCAN single point (12 atoms, 360 k-points): 14 s on 16 vCPUs (AMD EPYC).", "Together these used 11 vCPU-minutes."]}}